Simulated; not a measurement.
{"material": "amorphous Ge₂₇Sb₂₂Te₅₁", "family": "selector and phase-change alloys", "design": {"base": "Te", "second": "Sb", "second_percent": 22, "third": "Ge", "third_percent": 27, "fourth": null, "fourth_percent": 0}, "nominal_atomic_percent": {"Ge": 27.0, "Sb": 22.0, "Te": 51.0}, "method": "One cell of this glass, which learned potentials quenched from the melt and DFT then relaxed. One cell's values scatter about the glass's. The melts were cooled under a load, which was chosen to bring six trial glasses near their measured densities. So fast a quench leaves more disorder than a real glass has, and the composition may really crystallise or unmix. VASP then calculated the cells in r²SCAN+rVV10 at one k-point, without spin. A cell counts as relaxed if no force is over 0.15 eV/Å. A learned potential proposes how the ions follow a strain or a field, and directions in which it slides are pinned. That can leave one cell's modulus a fifth too high. The moduli are Voigt's averages, an upper bound. Neighbours are counted within 0.4 Å of the sum of their covalent radii but not across four-membered rings, and their means are over the atoms. The mean bond length averages each kind of bond's median. The formation energy is from the elements' crystals and molecules, whose runs had their own cutoff and k-meshes, with no correction. The electrons' responses are plain r²SCAN's. The spectrum is of independent electrons on a finer mesh, with the empty bands raised by HSE06's shift. Tauc's line is fitted where α is 100,000 to 400,000 per cm. The index is at 1550 nm, from that spectrum alone. The index leaves out the defects' absorption, below the Tauc gap or under 0.25 eV in r²SCAN. A nearly gapless cell's index can be a fifth from the others'.", "check_against_measurements": {"summary": "Against measurements on chalcogenide films and glasses, this method's mean error, and its root-mean-square error in a change, were: density 3% low and 4% (32 cases, and 1 with no value); Young's modulus 14% low and 20% (32 cases); index 7% high and 11% (18 cases); dielectric constant κ 4% high and 24% (8 cases, and 2 with no value); Tauc gap 22% low and 29% (27 cases). Over amorphous materials of all sorts, they were 1% high and 2% for 50 bond lengths, and 1% high and 13% for 53 coordination numbers. Between like materials the Tauc gap did no better than predicting no change. There were too few cases to judge dielectric constant κ. No formation energy or thermal conductivity was compared.", "properties": {"density": {"bar": "met", "least_change_taken_as_resolved": "10%"}, "Young's modulus": {"bar": "missed, with an error in a change of 20%, against a bar of 13% and 44% for predicting no change", "least_change_taken_as_resolved": "22%"}, "refractive index": {"bar": "missed, with an error in a change of 11%, against a bar of 3.5% and 22% for predicting no change", "least_change_taken_as_resolved": "13%"}, "mean bond length": {"bar": "missed, with an error in a change of 2.7% among films, against a bar of 2% and 22% for predicting no change", "least_change_taken_as_resolved": "4%"}, "mean coordination number": {"bar": "missed, with an error in a change of 13% (15% among films), against a bar of 10% and 69% for predicting no change", "least_change_taken_as_resolved": "17%"}}, "failed": {"Tauc gap, between like materials": "an error in a change of 29%, against a bar of 9% and 24% for predicting no change"}}, "atoms_in_the_cell": {"Ge": 27, "Sb": 22, "Te": 51}, "density_g_per_cm3": 5.82, "youngs_modulus_gpa": 27.559, "mean_coordination": 2.92, "mean_bond_length_angstrom": 2.817, "formation_energy_ev_per_atom": 0.054, "refractive_index": 5.403, "tauc_gap_ev": 0.341, "bulk_modulus_gpa": 20.099, "shear_modulus_gpa": 10.838, "hse06_gap_between_levels_at_gamma_ev": 0.287, "failures": ["It gave no response to a field. Its gap in r²SCAN is under 0.25 eV, which is too narrow for a finite field."], "structure_from_the_learned_potential": {"cubic_cell_side_angstrom": 14.618, "positions_angstrom": {"Ge": [[1.947, 6.905, 1.687], [13.141, 4.925, 14.059], [13.621, 6.716, 4.092], [10.181, 2.727, 14.544], [8.87, 1.036, 13.004], [1.179, 2.987, 12.886], [5.852, 4.615, 5.269], [3.529, 1.257, 5.718], [9.594, 4.279, 6.826], [10.574, 1.162, 8.544], [14.32, 0.826, 6.142], [13.007, 4.426, 6.526], [10.02, 3.196, 3.708], [4.22, 7.994, 1.244], [10.536, 5.602, 2.069], [6.938, 4.465, 13.303], [7.068, 1.279, 7.296], [2.932, 10.334, 13.655], [4.532, 12.769, 0.79], [7.46, 0.54, 2.049], [2.142, 8.213, 5.045], [4.382, 1.555, 13.26], [10.716, 7.253, 12.561], [0.756, 4.868, 0.823], [8.355, 6.986, 1.739], [1.928, 4.78, 7.355], [5.23, 9.254, 13.896]], "Sb": [[4.4, 9.984, 10.037], [4.263, 4.006, 10.479], [12.066, 3.968, 10.481], [2.068, 8.811, 8.596], [4.113, 7.687, 11.904], [4.411, 13.536, 4.665], [6.41, 11.136, 1.858], [13.366, 10.256, 12.627], [0.111, 12.389, 8.923], [12.09, 12.558, 4.387], [2.791, 3.292, 1.762], [5.283, 13.307, 12.86], [14.612, 12.938, 13.05], [12.227, 13.686, 14.519], [6.105, 8.34, 4.756], [4.105, 12.429, 7.445], [7.878, 12.701, 9.506], [7.158, 12.835, 4.216], [6.704, 8.207, 8.547], [13.53, 0.983, 1.677], [10.101, 9.921, 0.461], [10.597, 10.91, 9.105]], "Te": [[0.262, 8.653, 2.751], [14.487, 3.035, 8.275], [5.892, 6.177, 2.304], [4.141, 9.854, 3.221], [2.712, 1.502, 11.077], [11.504, 2.216, 5.81], [3.983, 7.335, 7.091], [1.637, 2.42, 4.34], [11.355, 5.772, 8.262], [2.042, 5.615, 9.979], [6.76, 2.172, 11.844], [11.862, 7.562, 0.45], [7.531, 2.459, 4.734], [13.718, 4.406, 2.875], [6.68, 10.736, 6.389], [2.057, 11.86, 0.978], [2.833, 11.926, 11.502], [1.271, 8.439, 13.104], [8.475, 3.0, 8.885], [10.545, 0.921, 2.308], [7.714, 6.261, 6.553], [4.088, 4.453, 13.484], [9.862, 14.275, 10.931], [4.716, 0.486, 1.981], [6.871, 11.082, 11.929], [2.883, 5.748, 3.864], [2.104, 0.05, 7.585], [12.518, 11.44, 1.583], [13.399, 9.89, 9.755], [0.082, 7.038, 6.515], [13.105, 2.336, 13.079], [4.614, 3.143, 7.314], [7.696, 3.177, 1.029], [11.058, 6.89, 4.382], [1.682, 1.103, 0.165], [9.826, 4.7, 12.26], [10.276, 9.967, 6.451], [12.648, 13.528, 7.376], [12.929, 10.14, 5.602], [9.126, 14.04, 7.018], [14.542, 13.784, 3.771], [13.627, 14.224, 10.772], [8.502, 9.109, 3.351], [10.602, 11.185, 12.62], [1.768, 10.726, 6.479], [7.89, 13.635, 14.429], [9.074, 8.766, 10.135], [13.467, 6.148, 11.632], [8.155, 7.91, 13.909], [5.591, 14.333, 9.328], [6.459, 6.358, 10.744]]}}, "structure_relaxed_by_dft": {"cubic_cell_side_angstrom": 14.706, "positions_angstrom": {"Ge": [[2.008, 6.954, 1.544], [13.463, 5.222, 14.068], [13.751, 6.651, 3.973], [10.128, 2.834, 0.2], [8.954, 1.059, 13.212], [1.137, 3.12, 13.045], [5.848, 4.559, 5.326], [3.586, 1.16, 5.72], [9.588, 4.233, 6.789], [10.605, 1.196, 8.647], [14.383, 0.83, 6.266], [13.086, 4.36, 6.539], [9.975, 3.2, 3.901], [4.3, 8.055, 1.164], [10.545, 5.634, 1.931], [7.15, 4.515, 13.5], [6.987, 1.245, 7.499], [2.89, 10.356, 13.728], [4.438, 12.779, 0.772], [7.44, 0.533, 2.138], [2.165, 8.147, 5.089], [4.442, 1.77, 13.416], [10.73, 7.338, 12.561], [0.93, 4.795, 0.769], [8.435, 7.136, 1.678], [1.884, 4.785, 7.506], [5.287, 9.423, 13.916]], "Sb": [[4.354, 10.016, 10.043], [4.42, 4.095, 10.52], [12.127, 3.977, 10.479], [2.086, 8.743, 8.705], [4.17, 7.771, 11.956], [4.251, 13.41, 4.71], [6.352, 11.2, 1.846], [13.462, 10.414, 12.847], [0.112, 12.569, 8.98], [12.059, 12.719, 4.25], [3.002, 3.276, 1.867], [5.228, 13.443, 12.943], [0.114, 13.095, 13.12], [12.424, 13.793, 14.595], [6.119, 8.306, 4.692], [4.026, 12.35, 7.458], [7.977, 12.834, 9.599], [7.021, 12.817, 4.325], [6.804, 8.263, 8.547], [13.588, 1.124, 1.602], [10.179, 10.011, 0.505], [10.866, 10.952, 9.163]], "Te": [[0.27, 8.64, 2.666], [14.516, 3.128, 8.469], [6.017, 6.224, 2.226], [4.169, 9.883, 3.178], [2.855, 1.681, 11.176], [11.488, 2.136, 5.921], [3.986, 7.305, 7.132], [1.727, 2.313, 4.265], [11.36, 5.711, 8.233], [2.088, 5.628, 10.127], [6.903, 2.248, 11.992], [11.91, 7.544, 0.399], [7.423, 2.292, 4.854], [13.829, 4.321, 2.733], [6.582, 10.771, 6.367], [1.937, 11.848, 1.007], [2.744, 11.919, 11.512], [1.308, 8.35, 13.125], [8.493, 3.027, 8.92], [10.633, 0.985, 2.294], [7.731, 6.268, 6.558], [4.317, 4.62, 13.495], [9.93, 14.402, 11.106], [4.717, 0.382, 2.084], [6.768, 11.207, 12.124], [2.907, 5.772, 3.761], [2.083, 14.698, 7.618], [12.723, 11.558, 1.583], [13.526, 10.0, 9.998], [0.023, 6.965, 6.456], [13.126, 2.616, 13.286], [4.637, 3.105, 7.384], [7.595, 3.164, 1.203], [11.173, 6.769, 4.333], [1.758, 1.187, 0.118], [9.838, 4.812, 12.254], [10.676, 9.593, 6.723], [12.701, 13.627, 7.353], [12.922, 10.234, 5.286], [9.115, 14.137, 7.125], [14.527, 14.062, 3.798], [13.924, 14.49, 10.83], [8.514, 9.215, 3.374], [10.69, 11.266, 12.771], [1.769, 10.701, 6.559], [7.766, 13.752, 14.551], [9.171, 8.886, 10.129], [13.501, 6.259, 11.53], [8.227, 8.106, 13.931], [5.689, 14.386, 9.551], [6.594, 6.503, 10.739]]}}, "run_times": ["melt and quench on a learned NEP in LAMMPS, and an anneal on PET-MAD-S 1.6, 6 runs (100 atoms): 1,056 to 1,284 s each on 4 vCPUs (AMD EPYC).", "r²SCAN+rVV10 relaxation in VASP, 6 runs (100 atoms): 553 to 2,122 s each on 16 vCPUs (AMD EPYC, Intel Xeon).", "r²SCAN response to a field in VASP (100 atoms): 2,384 s on 16 vCPUs (AMD EPYC).", "r²SCAN+rVV10 force constants in VASP (100 atoms): 596 s on 16 vCPUs (AMD EPYC).", "r²SCAN+rVV10 elastic constants in VASP, 5 runs (100 atoms): 932 to 1,455 s each on 16 vCPUs (AMD EPYC, Intel Xeon).", "HSE06 levels in VASP, 4 runs (100 atoms): 183 to 254 s each on 16 vCPUs (AMD EPYC).", "r²SCAN optical spectrum in VASP, 4 runs (100 atoms): 362 to 651 s each on 16 vCPUs (AMD EPYC, Intel Xeon).", "r²SCAN response to a field in VASP, with no result, 3 runs: 64 to 7,663 s each on 16 vCPUs (AMD EPYC, Intel Xeon).", "r²SCAN+rVV10 elastic constants in VASP, with no result: 334 s on 16 vCPUs (Intel Xeon)."]}